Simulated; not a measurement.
{"formula": "GaAlSeS", "space_group": "P3m1", "property": "electronic permittivity and Born charges", "method": {"name": "HSE06 perturbation theory, with the ions held, on the structure from r²SCAN+rVV10", "program": "dft", "known_error": "In our tests of HSE06 on 19 crystals without moments, the electronic permittivity was typically 2% from the measured one, and at worst 35% too low."}, "notes": ["The indices and the reflectance, at normal incidence, hold well below the gap and above the vibrations, and the polarisability is by Clausius and Mossotti's relation. A single permittivity is a mean over directions, and the single index and the reflectance follow from the mean electronic permittivity. The principal indices are listed lowest first, and the birefringence is their spread.", "Tensors have x along a and y in the plane of a and b, and a Born tensor is that of the atom at its site's listed position, with a row for each direction of the field.", "The structure's stability wasn't tested in HSE06.", "The remaining notes are on the crystal's structure and ground state.", "The gap in r²SCAN+rVV10 is typically 20 to 30% too narrow, by our tests."], "structure": {"cell": {"a": 3.673, "c": 7.95}, "sites": [["Ga", "1a", 0, 0, 0], ["Al", "1a", 0, 0, 0.312], ["Se", "1b", "1/3", "2/3", 0.848], ["S", "1c", "2/3", "1/3", 0.4346]], "relaxed_in": "r²SCAN+rVV10", "starting_structure": "a calculated one from the Alexandria database"}, "values": {"electronic_permittivity": 5.79, "refractive_index": 2.41, "principal_refractive_indices": [2.174, 2.514, 2.514], "birefringence": 0.34, "reflectance_below_the_gap": 0.17, "electronic_polarisability_Å3_per_formula_unit": 13.6, "electronic_permittivity_tensor": [[6.32, 0, 0], [0, 6.32, 0], [0, 0, 4.73]], "born_charges_e": [{"site": "Ga", "mean": 1.66, "tensor": [[2.16, 0, 0], [0, 2.16, 0], [0, 0, 0.64]]}, {"site": "Al", "mean": 1.98, "tensor": [[2.33, 0, 0], [0, 2.33, 0], [0, 0, 1.3]]}, {"site": "Se", "mean": -1.76, "tensor": [[-2.22, 0, 0], [0, -2.22, 0], [0, 0, -0.84]]}, {"site": "S", "mean": -1.88, "tensor": [[-2.27, 0, 0], [0, -2.27, 0], [0, 0, -1.1]]}]}, "ground_state": {"method": "r²SCAN+rVV10", "program": "dft", "energy_above_hull_meV_per_atom": 67, "magnetic_order": "none"}, "run_times": {"this_property": ["HSE06 single point (4 atoms, 75 k-points): 8 s on 16 vCPUs (Intel Xeon).", "HSE06 DFPT permittivity and Born charges with their ground state (4 atoms, 75 k-points, 864-point k-mesh for the field's response in a reduced basis, 1,176-point k-mesh for the sum of the electric susceptibility, 32-point k-mesh for the exact exchange in that response): 4.3 min on 32 vCPUs (Intel Xeon).", "Together these used 2.3 vCPU-hours."]}}